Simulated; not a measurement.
{"formula": "CaP2O6", "space_group": "Cc", "property": "point defect", "of": {"defect": "Cl on O's site", "site": ["O", "4a", 0.1565, 0.2236, 0.6451]}, "method": {"name": "r²SCAN supercell at one k-point, searched from several starting structures in PBEsol, corrected for its size, and set against HSE06's band edges", "program": "VASP 6.6.1, with our DFT code for the band edges and the permittivity, and pydefect 0.10.1 for the correction"}, "notes": ["Charges from +1 to −1 were calculated, in a supercell of 144 atoms whose images lie 13.5 Å apart. There, at one mean-value k-point, away from Γ, VASP relaxed 13 defect structures with PBEsol, and then, with r²SCAN, the best at each charge that the defect held. A relaxation stops, often at its first step in the second functional, once it is predicted to gain under 4 meV more in the first or 8 meV in the second, and that gain is counted. One that runs out of steps may have up to 50 meV left. The size correction (after Kumagai and Oba) uses a static permittivity of 5.8 to 13.6 by axis. Of three sites it is on the one that is lowest at a charge of +1, by 0.15 and 1.39 eV in PBEsol. Its other charges were started only there, and on another site its levels may differ. Of the 24 sites that O has, only three were calculated.", "Only the nearest neighbours are listed, so longer bonds may be left out.", "The remaining notes are on the crystal's structure and ground state.", "A real form can lie above another if it is made at high pressure or temperature. DFT can also misrank two forms, as r²SCAN puts rutile above anatase, and hcp Co above bcc.", "The gap in r²SCAN is typically 20 to 30% too narrow, by our tests."], "caution": "Some of these results are doubtful; see the notes after them.", "values": {"stable_charges": null, "transition_levels": null, "formation_energy_with_fermi_level_at_valence_band_top_eV": null, "formation_energy_with_fermi_level_in_mid_gap_eV": null}, "structure": {"cell": {"a": 13.694, "b": 20.015, "c": 6.757, "beta": 94.62}, "sites": [["Ca", "4a", 0, 0.0526, 0], ["Ca", "4a", -0.0005, 0.432, 0.508], ["Ca", "4a", 0.2429, 0.3096, 0.5157], ["Ca", "4a", 0.2569, 0.1919, 0.9923], ["P", "4a", 0.0733, 0.2939, 0.1738], ["P", "4a", 0.0854, 0.1681, 0.6642], ["P", "4a", 0.1696, 0.0703, 0.3736], ["P", "4a", 0.1854, 0.4452, 0.8353], ["P", "4a", 0.3173, 0.445, 0.1964], ["P", "4a", 0.3497, 0.0674, 0.6288], ["P", "4a", 0.4196, 0.1774, 0.3646], ["P", "4a", 0.4368, 0.3131, 0.8367], ["O", "4a", 0.0163, 0.2299, 0.2362], ["O", "4a", 0.0295, 0.3059, 0.951], ["O", "4a", 0.0558, 0.3516, 0.3047], ["O", "4a", 0.0768, 0.146, 0.873], ["O", "4a", 0.1029, 0.0159, 0.2922], ["O", "4a", 0.109, 0.4895, 0.9065], ["O", "4a", 0.1126, 0.1048, 0.5414], ["O", "4a", 0.1565, 0.2236, 0.6451], ["O", "4a", 0.1522, 0.3902, 0.6963], ["O", "4a", 0.1785, 0.2745, 0.1696], ["O", "4a", 0.2069, 0.1196, 0.2351], ["O", "4a", 0.2505, 0.4124, 0.0183], ["O", "4a", 0.2586, 0.0347, 0.502], ["O", "4a", 0.2658, 0.4856, 0.7288], ["O", "4a", 0.3183, 0.1124, 0.7867], ["O", "4a", 0.3172, 0.4007, 0.3732], ["O", "4a", 0.3396, 0.2787, 0.8297], ["O", "4a", 0.3515, 0.2301, 0.4209], ["O", "4a", 0.4037, 0.1073, 0.4674], ["O", "4a", 0.4174, 0.0121, 0.6981], ["O", "4a", 0.4175, 0.4629, 0.1406], ["O", "4a", 0.4217, 0.1623, 0.1483], ["O", "4a", 0.4393, 0.3802, 0.745], ["O", "4a", 0.4789, 0.3134, 0.0656]], "relaxed_in": "r²SCAN", "starting_structure": "a measured one from the Crystallography Open Database"}, "ground_state": {"method": "r²SCAN", "program": "our DFT code", "energy_above_hull_meV_per_atom": 18, "magnetic_order": "none"}, "notes_on_the_results": {"notes": ["The band edges are HSE06's, by our DFT code, 7.7 eV apart. Aligned by the mean electrostatic potential, HSE06's valence-band top lies 0.84 eV below r²SCAN's, and its conduction-band bottom 0.35 eV above r²SCAN's, whose gap is 6.50 eV with the supercell's settings. Unless it is said below, a deep level stays put while those edges move, so its depth changes by that edge's shift.", "The defect's levels aren't settled, since at a charge of −1 the whole cell rearranged. Started from the same rearrangement, the perfect supercell gains nothing that matters in PBEsol, so the rearrangement is the defect's own, and reaches too far for this cell.", "The study goes on without counting those runs of the defect, so none of the numbers below is settled. As the Fermi level rises through the gap, the defect's charge goes from +1 to −1. (+1/−1) lies 4.74 eV above the valence-band top and 2.95 eV below the conduction-band bottom. It takes more than one electron at once (negative U), and there the charge 0 lies 0.19 eV higher. A missing state could only deepen the donor level.", "At a charge of +1, it has 1 P at 1.99 Å and 1 Ca at 2.74 Å, where O had 1 P at 1.49 Å and 1 Ca at 2.30 Å, and lies 0.7 Å off the site. At a charge of −1, it has 2 Ca at 2.55 to 2.58 Å, 2 P at 2.56 to 3.04 Å and 5 O at 2.76 to 2.86 Å, where O had 1 P at 1.49 Å, 2 Ca at 2.30 to 2.70 Å and 2 O at 2.54 to 2.93 Å, and lies 1.3 Å off the site, and 3 O atoms have moved 0.6 to 0.8 Å off their sites.", "Formation energy, not settled: 1.98 eV with the Fermi level in mid-gap (−1.87 eV at the valence-band top and −0.07 eV at the conduction-band bottom), under the conditions of growth that favour the defect most, with chemical potentials, counted from the elements at 0 K, of −1.20 eV for Cl and −3.08 eV for O, in equilibrium with Cl₂ gas at 1000 K and 1 bar, elemental P, solid Ca₄P₆O₁₉ from the Materials Project and solid Ca₂P₆O₁₇ from the Materials Project. Where the energy is below zero, the defect would form until it had moved the Fermi level. These energies put the crystal 2 meV per atom above its competing phases of other formulas, which is within the functional's error, so it is taken as level with them, which narrows the chemical potentials' range or fixes them.", "At a charge of −1 the defect can capture a hole from the valence-band top, which frees 4.55 eV. Its luminescence isn't settled, since its levels aren't, so these numbers are only for information. The atoms then rearrange, by 17.2 amu^½ Å in mass-weighted distance, and give 2.19 eV to phonons, so the emission peaks at 2.36 eV. Of that relaxation, 0.43 eV is the correction for the cell's size, mostly for the ions' polarisation beyond it. The motion and its forces are only those within the cell. An atom moves by 1.5 Å or more, so that distance is too long if a like site lies nearer. By the forces that set off that motion, the phonons' mean energy is 58 meV, and so the Huang–Rhys factor is 37. That makes the band 0.84 eV wide at half its height in the cold, and 0.94 eV at 300 K. The two states' parabolas cross 0.63 eV up, which is the classical barrier to capture without light. Any error in HSE06's gap passes into these energies. This capture is at the level (0/−1), 4.55 eV above the valence-band top and 3.14 eV below the conduction-band bottom. That isn't among the levels above, since the state at a charge of 0 misses being stable by 0.19 eV where it comes nearest. In that state, with one unpaired electron and 71% of the atoms' spin on one P and one Cl, it has 1 P at 2.25 Å, 2 Ca at 2.61 to 3.01 Å and 2 O at 2.72 Å, where O had 1 P at 1.49 Å and 2 Ca at 2.30 to 2.70 Å, and lies 0.9 Å off the site.", "At a charge of −1 at least one starting structure didn't settle, or rearranged the whole cell, and is left out.", "These further numbers aren't settled. Another state at a charge of −1 isn't counted, since the whole cell rearranged. If it is counted, then by r²SCAN's own states, at +1, 0 and −1, (+1/−1) lies 3.55 eV below the conduction-band bottom.", "The remaining notes are on the crystal's structure and ground state.", "The crystal lies 18 meV per atom above another structure of this formula, a measured one (COD 4000621) in space group Cc too but with its atoms arranged differently."], "on_the_method": {"known_error": "Twenty donors' levels were 0.15 eV from measured ones on average, but the seven deeper than 0.1 eV were 0.4 off and the worst 1.4; formation energies were 0.5 eV off for Schottky and Frenkel pairs, nearly all in halides, and a like calculation of neutral oxygen vacancies was 0.8 eV off."}}, "run_times": {"this_property": ["Our DFT code, r²SCAN single point (72 atoms, 12 k-points): 14 s on 16 vCPUs (AMD EPYC).", "Our DFT code, HSE06 single point with band energies (72 atoms, 6 k-points, bands at 1 k-point): 6.5 min on 32 vCPUs (AMD EPYC).", "Our DFT code, r²SCAN single point with band energies (72 atoms, 24 k-points, bands at 4 k-points): 42 s on 16 vCPUs (AMD EPYC).", "Our DFT code, r²SCAN DFPT Γ-point phonons, permittivity and Born charges with their ground state (72 atoms, 12 k-points, further k-points of its own for the field's response): 9.6 min on 16 vCPUs (AMD EPYC).", "pydefect, finite-size charge corrections, 15 runs: 2 to 4 s each on 4 vCPUs, summing to 35 s.", "Its runs, timed or not, include those on the perfect crystal, and any on an element, but not those behind its hull of competing phases."]}}